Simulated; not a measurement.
{"formula": "CuFeS2", "space_group": "I-42d", "property": "shifts of the vibrations at Γ with pressure", "method": {"name": "harmonic modes at Γ, from force constants by displacements in r²SCAN, in cells with 2% less and more volume, with the shape and atoms relaxed, in the same magnetic order", "program": "The DFT code, with our own scripts for the modes and their slopes", "known_error": "We haven't tested a magnet's slopes against measurement, but in 14 insulators without moments, half of 62 measured slopes, all under 10 cm⁻¹ per GPa, were met within 0.4."}, "notes": ["A Grüneisen parameter is −d ln ν/d ln V, and a slope is that times the frequency over the bulk modulus, both at zero pressure and 0 K.", "In our tests, two codes' Grüneisen parameters differed by up to 0.15 for lines above 170 cm⁻¹, and mostly by up to 0.4 for those from 90 to 150, and none under 90 was compared. For a line near 90 cm⁻¹ that pressure softens fast, they were −5.9 and −4.4.", "Polar modes are taken at their transverse frequencies.", "The magnetic order lowers the symmetry, and so splits some lines. Their means are given.", "The remaining notes are on the crystal's structure and ground state.", "r²SCAN's large moments can open a gap in a chalcogenide or pnictide of Fe, Co or Ni that is really a metal, as FeSe is, though a real gap may also be over twice as wide.", "r²SCAN can choose the wrong magnetic order, or give one to a crystal that really has none."], "values": {"highest_mode_slope_cm-1_per_GPa": 6.5, "highest_mode_gruneisen_parameter": 1.51, "least_gruneisen_parameter_of_modes_from_50_cm-1": -1.1, "modes": [{"frequency_cm-1": 83, "symmetry": "E", "allowed_in": "Raman and infrared", "gruneisen_parameter": -1.0, "slope_cm-1_per_GPa": -1.0, "kinetic_energy_and_motion": "Cu 74%, S 19%"}, {"frequency_cm-1": 98, "symmetry": "B2", "allowed_in": "Raman and infrared", "gruneisen_parameter": -0.7, "slope_cm-1_per_GPa": -0.8, "kinetic_energy_and_motion": "Cu 45%, Fe 37%, S 18%"}, {"frequency_cm-1": 99, "symmetry": "B1", "allowed_in": "Raman", "gruneisen_parameter": -0.4, "slope_cm-1_per_GPa": -0.5, "kinetic_energy_and_motion": "Cu 64%, Fe 21%"}, {"frequency_cm-1": 111, "symmetry": "E", "allowed_in": "Raman and infrared", "gruneisen_parameter": -1.1, "slope_cm-1_per_GPa": -1.4, "kinetic_energy_and_motion": "Fe 53%, S 26%, Cu 22%"}, {"frequency_cm-1": 182, "symmetry": "E", "allowed_in": "Raman and infrared", "gruneisen_parameter": 1.73, "slope_cm-1_per_GPa": 3.8, "kinetic_energy_and_motion": "Cu 49%, Fe 39%; stretches Cu–S"}, {"frequency_cm-1": 196, "symmetry": "B1", "allowed_in": "Raman", "gruneisen_parameter": 1.17, "slope_cm-1_per_GPa": 2.7, "kinetic_energy_and_motion": "Fe 52%, Cu 34%"}, {"frequency_cm-1": 266, "symmetry": "B2", "allowed_in": "Raman and infrared", "gruneisen_parameter": 2.04, "slope_cm-1_per_GPa": 6.5, "kinetic_energy_and_motion": "S 75%, Cu 20%; stretches Cu–S"}, {"frequency_cm-1": 269, "symmetry": "E", "allowed_in": "Raman and infrared", "gruneisen_parameter": 2.19, "slope_cm-1_per_GPa": 7.0, "kinetic_energy_and_motion": "S 77%, Cu 20%; stretches Cu–S"}, {"frequency_cm-1": 291, "symmetry": "A2", "allowed_in": "neither Raman nor infrared", "gruneisen_parameter": 1.57, "slope_cm-1_per_GPa": 5.5, "kinetic_energy_and_motion": "S 100%; stretches Cu–S"}, {"frequency_cm-1": 301, "symmetry": "A1", "allowed_in": "Raman", "gruneisen_parameter": 1.3, "slope_cm-1_per_GPa": 4.7, "kinetic_energy_and_motion": "S 100%"}, {"frequency_cm-1": 323, "symmetry": "E", "allowed_in": "Raman and infrared", "gruneisen_parameter": 1.54, "slope_cm-1_per_GPa": 6.0, "kinetic_energy_and_motion": "S 62%, Fe 36%; stretches Fe–S"}, {"frequency_cm-1": 337, "symmetry": "A2", "allowed_in": "neither Raman nor infrared", "gruneisen_parameter": 1.02, "slope_cm-1_per_GPa": 4.1, "kinetic_energy_and_motion": "S 100%; stretches Fe–S"}, {"frequency_cm-1": 343, "symmetry": "B1", "allowed_in": "Raman", "gruneisen_parameter": 1.55, "slope_cm-1_per_GPa": 6.3, "kinetic_energy_and_motion": "S 72%, Fe 26%; stretches Fe–S"}, {"frequency_cm-1": 350, "symmetry": "E", "allowed_in": "Raman and infrared", "gruneisen_parameter": 1.62, "slope_cm-1_per_GPa": 6.8, "kinetic_energy_and_motion": "S 69%, Fe 31%; stretches Fe–S"}, {"frequency_cm-1": 361, "symmetry": "B2", "allowed_in": "Raman and infrared", "gruneisen_parameter": 1.51, "slope_cm-1_per_GPa": 6.5, "kinetic_energy_and_motion": "S 73%, Fe 27%; stretches Fe–S"}], "bulk_modulus_GPa": 84, "percent_change_of_axes_for_1_percent_of_volume": {"a": 0.32, "c": 0.36}}, "measured": ["Measured: bulk modulus 69.9 GPa (chalcopyrite, tetragonal, powder, high-pressure X-ray diffraction)."], "structure": {"cell": {"a": 5.262, "c": 10.398}, "sites": [["Cu", "4a", 0, 0, 0], ["Fe", "4b", 0, 0, 0.5], ["S", "8d", 0.2548, 0.25, 0.125]], "relaxed_in": "r²SCAN", "starting_structure": "a measured one from the Crystallography Open Database"}, "ground_state": {"method": "r²SCAN", "program": "dft", "energy_above_hull_meV_per_atom": 0, "magnetic_order": "antiferromagnetic"}, "notes_on_the_results": {"notes": ["A separate calculation of its harmonic spectrum, by frozen waves, found no imaginary mode at its own wavevectors."]}, "run_times": {"this_property": ["r²SCAN relaxation in a fixed cell, 6 runs (8 atoms, 245 k-points, spin-polarised): from 15 s (1 step) to 23 s (3 steps) on 16 vCPUs (AMD EPYC), summing to 1.9 min.", "r²SCAN finite-difference Γ-point phonons with their ground state, 3 runs (8 atoms, 245 k-points, spin-polarised): 3.7 to 3.8 min each on 16 vCPUs (AMD EPYC), summing to 11 min.", "Together these used 3.5 vCPU-hours."]}}